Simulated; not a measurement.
{"formula": "Cd2P3Cl", "space_group": "C2/c", "property": "infrared spectrum", "method": {"name": "r²SCAN, from the harmonic vibrations at Γ and the Born charges", "program": "dft", "known_error": "In our tests of r²SCAN on 200 measured infrared and Raman lines of 41 crystals, half of the frequencies were within 1.6% and nine in ten within 7%, soft ones worst, but no intensity was compared with a measurement."}, "notes": ["By symmetry, the optical modes are 8Ag + 10Bg, seen in Raman spectra alone; and 7Au + 8Bu, seen in infrared spectra alone.", "Only a few kinds of bond are examined in naming a mode's motion, so it may also stretch others.", "The lines are at their harmonic, transverse frequencies. Stability away from Γ wasn't calculated. Intensities are areas, averaged over directions and for a mole of the formula as it's written. A relative one has the largest as 100, and is null where symmetry forbids the line. Brackets give the direction of the field that is absorbed. Only the main shares of the kinetic energy are given.", "The remaining notes are on the crystal's structure and ground state.", "The gap in r²SCAN is typically 20 to 30% too narrow, by our tests."], "caution": "Some of these results are doubtful; see the notes after them.", "structure": {"cell": {"a": 8.027, "b": 9.055, "c": 7.6, "beta": 100.57}, "sites": [["Cd", "8f", 0.2433, 0.1513, 0.2867], ["P", "4e", 0, 0.8038, 0.25], ["P", "8f", 0.1159, 0.0463, 0.9653], ["Cl", "4e", 0, 0.3634, 0.25]], "relaxed_in": "r²SCAN", "starting_structure": "a measured one from the Crystallography Open Database"}, "values": {"infrared_active_lines": 15, "strongest_line_cm-1": 138, "its_intensity_km_per_mol": 202, "total_intensity_km_per_mol": 778, "highest_polar_longitudinal_frequency_cm-1": 449, "lines": [{"frequency_cm-1": 38, "symmetry": "Bg", "relative_intensity": null, "raman_active": true, "kinetic_energy": "Cd 93%"}, {"frequency_cm-1": 58, "symmetry": "Bu (⊥ b)", "relative_intensity": 7, "raman_active": false, "kinetic_energy": "Cd 85%"}, {"frequency_cm-1": 61, "symmetry": "Ag", "relative_intensity": null, "raman_active": true, "kinetic_energy": "Cd 95%"}, {"frequency_cm-1": 72, "symmetry": "Ag", "relative_intensity": null, "raman_active": true, "kinetic_energy": "Cd 97%"}, {"frequency_cm-1": 73, "symmetry": "Au (∥ b)", "relative_intensity": 4, "raman_active": false, "kinetic_energy": "Cd 87%"}, {"frequency_cm-1": 73, "symmetry": "Bg", "relative_intensity": null, "raman_active": true, "kinetic_energy": "Cl 60%, Cd 38%"}, {"frequency_cm-1": 74, "symmetry": "Bu (⊥ b)", "relative_intensity": 43, "raman_active": false, "kinetic_energy": "Cl 84%, Cd 15%"}, {"frequency_cm-1": 81, "symmetry": "Bg", "relative_intensity": null, "raman_active": true, "kinetic_energy": "Cd 70%, Cl 16%"}, {"frequency_cm-1": 83, "symmetry": "Au (∥ b)", "relative_intensity": 0, "raman_active": false, "kinetic_energy": "Cd 92%"}, {"frequency_cm-1": 97, "symmetry": "Bg", "relative_intensity": null, "raman_active": true, "kinetic_energy": "Cd 69%, Cl 23%"}, {"frequency_cm-1": 111, "symmetry": "Ag", "relative_intensity": null, "raman_active": true, "kinetic_energy": "Cd 85%, P 15%"}, {"frequency_cm-1": 115, "symmetry": "Bu (⊥ b)", "relative_intensity": 22, "raman_active": false, "kinetic_energy": "P 79%"}, {"frequency_cm-1": 136, "symmetry": "Bg", "relative_intensity": null, "raman_active": true, "kinetic_energy": "Cl 93%"}, {"frequency_cm-1": 138, "symmetry": "Bu (⊥ b)", "relative_intensity": 100, "raman_active": false, "kinetic_energy": "Cl 76%, Cd 20%"}, {"frequency_cm-1": 145, "symmetry": "Au (∥ b)", "relative_intensity": 88, "raman_active": false, "kinetic_energy": "Cl 69%, Cd 19%"}, {"frequency_cm-1": 154, "symmetry": "Ag", "relative_intensity": null, "raman_active": true, "kinetic_energy": "Cl 96%"}, {"frequency_cm-1": 177, "symmetry": "Au (∥ b)", "relative_intensity": 1, "raman_active": false, "kinetic_energy": "P 75%, Cl 18%"}, {"frequency_cm-1": 178, "symmetry": "Bu (⊥ b)", "relative_intensity": 17, "raman_active": false, "kinetic_energy": "P 68%, Cd 21%"}, {"frequency_cm-1": 212, "symmetry": "Bg", "relative_intensity": null, "raman_active": true, "kinetic_energy": "P 89%"}, {"frequency_cm-1": 236, "symmetry": "Au (∥ b)", "relative_intensity": 13, "raman_active": false, "kinetic_energy": "P 71%, Cd 27%"}, {"frequency_cm-1": 284, "symmetry": "Ag", "relative_intensity": null, "raman_active": true, "kinetic_energy": "P 84%, Cd 16%"}, {"frequency_cm-1": 286, "symmetry": "Bu (⊥ b)", "relative_intensity": 38, "raman_active": false, "kinetic_energy": "P 89%"}, {"frequency_cm-1": 323, "symmetry": "Bg", "relative_intensity": null, "raman_active": true, "kinetic_energy": "P 88%"}, {"frequency_cm-1": 327, "symmetry": "Bu (⊥ b)", "relative_intensity": 17, "raman_active": false, "kinetic_energy": "P 92%"}, {"frequency_cm-1": 328, "symmetry": "Au (∥ b)", "relative_intensity": 16, "raman_active": false, "kinetic_energy": "P 96%"}, {"frequency_cm-1": 336, "symmetry": "Bg", "relative_intensity": null, "raman_active": true, "kinetic_energy": "P 98%"}, {"frequency_cm-1": 358, "symmetry": "Ag", "relative_intensity": null, "raman_active": true, "kinetic_energy": "P 96%"}, {"frequency_cm-1": 439, "symmetry": "Ag", "relative_intensity": null, "raman_active": true, "kinetic_energy": "P 100%", "motion": "stretches P–P"}, {"frequency_cm-1": 443, "symmetry": "Bu (⊥ b)", "relative_intensity": 18, "raman_active": false, "kinetic_energy": "P 100%", "motion": "stretches P–P"}, {"frequency_cm-1": 449, "symmetry": "Au (∥ b)", "relative_intensity": 1, "raman_active": false, "kinetic_energy": "P 100%", "motion": "stretches P–P"}, {"frequency_cm-1": 453, "symmetry": "Bg", "relative_intensity": null, "raman_active": true, "kinetic_energy": "P 99%", "motion": "stretches P–P"}, {"frequency_cm-1": 467, "symmetry": "Bg", "relative_intensity": null, "raman_active": true, "kinetic_energy": "P 100%", "motion": "stretches P–P"}, {"frequency_cm-1": 469, "symmetry": "Ag", "relative_intensity": null, "raman_active": true, "kinetic_energy": "P 100%", "motion": "stretches P–P"}]}, "ground_state": {"method": "r²SCAN", "program": "dft", "energy_above_hull_meV_per_atom": 2, "magnetic_order": "none"}, "notes_on_the_results": {"notes": ["The second strongest line, at 145 cm⁻¹, is 88% as strong as the strongest, so a small error could make them change places.", "The Born charges, as means over directions and each element's atoms, are 2.11 for Cd, −0.80 for P and −1.83 for Cl. A line's dipole needn't follow from the mean Born charges, since their principal values run from 1.68 to 2.56 for Cd, from −1.51 to 0.00 for P and from −2.20 to −1.22 for Cl.", "The remaining notes are on the crystal's structure and ground state.", "The crystal's relaxation began in space group Cc with 12 atoms in the primitive cell, and ended within 0.03 Å of the higher symmetry of space group C2/c."]}, "run_times": {"this_property": ["r²SCAN DFPT Γ-point phonons, permittivity and Born charges with their ground state (12 atoms, 60 k-points, further k-points of its own for the field's response): 2.1 min on 16 vCPUs (Intel Xeon)."]}}